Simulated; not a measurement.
{"formula": "NaLiPaCl6", "space_group": "P-31c", "property": "magnetic ordering temperature, exchange couplings and magnons", "method": {"name": "r²SCAN+rVV10 fit to collinear orders' energies, with a classical Monte Carlo", "program": "The DFT code and UppASD 6.0.2", "known_error": "Our tests had too few crystals with such spins to give its error."}, "notes": ["These values belong to the calculated collinear order, which may well not be the real one, and another order would have others.", "The couplings are from the energies of collinear orders, with the relaxed crystal held. 9 runs were made, in cells of up to 36 atoms. The k-meshes have 12 to 32 points.", "The Curie–Weiss temperature is much rougher than an ordering temperature, and can have the wrong sign where couplings compete.", "With the same couplings, quantum spins S would have mean-field and Curie–Weiss temperatures (S + 1)/S times as large as these classical ones.", "The remaining notes are on the crystal's structure and ground state.", "Few compounds of Pa have been made, so a missing competing phase is likelier than usual.", "A partly filled 5f shell has several states in r²SCAN, and a calculation can end in one that is up to 0.1 eV per atom above the lowest, with another gap and another ranking of the magnetic orders.", "r²SCAN puts the filled 5f levels of protactinium too high and the empty ones too low, so the real gap may be much wider than r²SCAN's, as it was by 1.5 to 2 eV in our tests of three dioxides.", "With spin–orbit coupling a gap in r²SCAN+rVV10 is usually too narrow, so it needn't be nearer the real one than the gap without.", "r²SCAN+rVV10 can choose the wrong magnetic order, or give one to a crystal that really has none."], "caution": "Some of these results are doubtful; see the notes after them.", "values": {"curie_temperature_K": null}, "structure": {"cell": {"a": 6.614, "c": 12.173}, "sites": [["Na", "2b", 0, 0, 0], ["Li", "2c", "1/3", "2/3", 0.25], ["Pa", "2d", "2/3", "1/3", 0.25], ["Cl", "12i", 0.0098, 0.3543, 0.1289]], "relaxed_in": "r²SCAN+rVV10", "starting_structure": "a calculated one from the Alexandria database"}, "ground_state": {"method": "r²SCAN+rVV10", "program": "dft", "energy_above_hull_meV_per_atom": 0, "magnetic_order": "ferromagnetic", "kind_of_order_is_decided_in_this_method": false}, "notes_on_the_results": {"notes": ["Because of the f moments of Pa, none of the figures below is given as a value.", "They are fitted to E = −Σ J e·e over pairs of unit vectors, so a positive J favours parallel spins. There are 2 couplings, out to 7.2 Å, which take in those of longer bonds. The fit misses the energies by 0.00 meV per spin, where those energies span 0.14 meV per spin. The spins are Pa 1.0 μB, by the orders' net moments. Spin–orbit coupling is left out, and the functional describes the f moments of Pa badly, so what follows may be far from the truth.", "The chief couplings in meV, each with the first atom's number of such neighbours: Pa–Pa +0.03 (6 at 6.61 Å), 0.00 (6 at 7.19 Å).", "All of one atom's couplings add up to: Pa +0.20 meV.", "In the model this order is stable against every small turn, so no spiral, canting or other order lies lower.", "In a classical Monte Carlo (UppASD) it orders at 0.56 K, against 0.79 K in mean field. The Curie–Weiss temperature is +0.79 K for these classical spins.", "Magnons, by UppASD's linear spin-wave theory without anisotropy: their band is 0.59 meV wide, and the stiffness D of ħω = Dq² is 2.4 meV Å², the geometric mean of three principal values that run from 0.84 to 4.2. That is an exchange stiffness A of 0.00 pJ/m.", "The remaining notes are on the crystal's structure and ground state.", "The ground state's moments on protactinium are the spins alone, without the orbital moments that spin–orbit coupling brings. The real moments on protactinium, and their order, may be quite different, or they may vanish.", "The magnetic order is undecided, since the lowest states are too close to rank with confidence."]}, "run_times": {"this_property": ["r²SCAN+rVV10 single point, 2 runs (18 atoms, 32 k-points, spin-polarised): 32 to 38 s each on 4 vCPUs (Intel Xeon).", "r²SCAN+rVV10 single point, 7 runs (36 atoms, spin-polarised): from 13 s to 39 s (both of those: 12 k-points) on 16 vCPUs (Intel Xeon), summing to 3.0 min.", "UppASD, classical Heisenberg Monte Carlo temperature scan with the model's ground state and spin waves (2 spins and 12 couplings per cell, supercells of some thousands of spins): 21 s on 16 vCPUs (AMD EPYC).", "Together these used 58 vCPU-minutes."]}}